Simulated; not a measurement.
{"formula": "LiSmO2", "space_group": "P2_1/c", "property": "lattice thermal conductivity", "of": {"temperature_K": 300}, "method": {"name": "the phonons' Boltzmann equation with three-phonon, four-phonon and isotope scattering, and wave-like tunnelling between branches, on forces from r²SCAN", "program": "Our DFT code, phono3py 4.13 and FourPhonon 1.3, with our own scripts for the force constants", "known_error": "In our test of r²SCAN near 300 K on 7 crystals with such strongly damped phonons, it was typically a factor of 1.4 from the measured value, and mostly too low."}, "notes": ["The crystal is taken as perfectly ordered, and any mixing of its elements on one kind of site, as in a solid solution, would usually lower the conductivity, and greatly if their masses differ widely.", "The conductivity is a mean over directions, for the perfect lattice as it is at 0 K, whether or not that survives to this temperature.", "The force constants were fitted to the forces in 86 randomly displaced supercells, with Born charges found by perturbation theory in our DFT code with r²SCAN.", "The strongest bonds set the cubic forces' share, which says little of a loosely held atom.", "The carriers' medians are weighted by the heat that each mode carries, and that of the free path needn't be the product of the other two. These medians follow whichever modes still carry the heat, so more scattering can raise them.", "Branches are counted from the lowest at each wavevector.", "The phonons' mesh has 567 wavevectors, and a listed mode's share of the heat is that of all its equivalent wavevectors together. The modes nearest Γ also stand for the longer waves that the mesh misses, so their shares, and those of the lowest frequencies, depend on the mesh. The four-phonon rates are sampled at random, so the lifetime and share of a mode that is scattered mostly that way can be far off.", "Tunnelling between branches is in the conductivity, and is left out of the shares of the heat and of the medians.", "The 4f levels of Sm, which scatter phonons and hold heat in a real crystal, are left out.", "Wavevectors q are in the reciprocal axes of the conventional cell.", "Our tests of these vibrations against measurement had no crystal with a partly filled 4f shell in the core.", "The remaining notes are on the crystal's structure and ground state.", "Sm is calculated as trivalent, with its 4f electrons held in the core, so their moment and levels are left out. Its PAW file is pslibrary's, regenerated with an added f projector that was set by agreement with VASP.", "Sm's empty 4f level may really lie below the conduction band, and narrow the gap.", "The gap in r²SCAN is usually too narrow, unless a real 4f level lies inside it."], "caution": "Some of these results are doubtful; see the notes after them.", "structure": {"cell": {"a": 5.686, "b": 5.995, "c": 5.675, "beta": 102.68}, "sites": [["Li", "4e", 0.1629, 0.1394, 0.1775], ["Sm", "4e", 0.2985, 0.5699, 0.1959], ["O", "4e", 0.072, 0.6331, 0.7956], ["O", "4e", 0.4143, 0.2387, 0.9835]], "relaxed_in": "r²SCAN", "starting_structure": "a calculated one from the Materials Project"}, "values": {"conductivity_W_per_m_K": 2.6, "conductivity_by_axis_W_per_m_K": {"a": 3.0, "b": 2.4, "c": 2.4}, "isotopically_pure_conductivity_W_per_m_K": 2.6, "conductivity_in_100_nm_grains_W_per_m_K": 2.1, "conductivity_by_axis_within_one_100_nm_grain_W_per_m_K": {"a": 2.2, "b": 1.9, "c": 2.0}, "frequency_below_which_heat_is_carried_in_100_nm_grains_cm-1": {"50%": 65, "90%": 398}, "percent_of_heat_by_the_lowest_three_branches_in_100_nm_grains": 68, "lattice_thermal_diffusivity_mm2_per_s": 0.94, "isochoric_heat_capacity_MJ_per_m3_K": 2.78, "heat_carriers": {"median_free_path_nm": 23, "median_speed_km_per_s": 3.2, "median_lifetime_ps": 6.1, "percent_of_heat_capacity_that_carries_half_the_heat": 0.34}, "frequency_below_which_heat_is_carried_cm-1": {"50%": 53, "90%": 348}, "percent_of_heat_by_frequency_cm-1": {"0 to 50": 44, "50 to 100": 33, "100 to 150": 5, "150 to 200": 1, "200 to 250": 0, "250 to 300": 3, "300 to 350": 4, "350 to 400": 3, "400 to 450": 2, "450 to 500": 1, "over 500": 4}, "percent_of_heat_by_branch": {"1": 16, "2": 35, "3": 25, "4": 2, "5": 1, "6": 1, "7 to 48": 21}, "modes_that_carry_the_most_heat": [{"branch": 3, "at": "q = (1/9, 0, 0)", "equivalent_wavevectors": 2, "frequency_cm-1": 42, "speed_km_per_s": 6.1, "lifetime_ps": 25, "percent_of_heat": 5.8}, {"branch": 2, "at": "q = (1/9, 1/7, 0)", "equivalent_wavevectors": 4, "frequency_cm-1": 38, "speed_km_per_s": 3.5, "lifetime_ps": 28, "percent_of_heat": 4.3}, {"branch": 3, "at": "q = (0, 1/7, 0)", "equivalent_wavevectors": 2, "frequency_cm-1": 51, "speed_km_per_s": 6.2, "lifetime_ps": 12, "percent_of_heat": 3.8}, {"branch": 2, "at": "q = (1/9, 0, −1/9)", "equivalent_wavevectors": 2, "frequency_cm-1": 29, "speed_km_per_s": 4.1, "lifetime_ps": 28, "percent_of_heat": 3.1}, {"branch": 2, "at": "q = (0, 0, 1/9)", "equivalent_wavevectors": 2, "frequency_cm-1": 20, "speed_km_per_s": 4.2, "lifetime_ps": 27, "percent_of_heat": 3.1}, {"branch": 2, "at": "q = (0, 1/7, 1/9)", "equivalent_wavevectors": 4, "frequency_cm-1": 36, "speed_km_per_s": 3.4, "lifetime_ps": 19, "percent_of_heat": 2.7}, {"branch": 3, "at": "q = (1/9, 1/7, 0)", "equivalent_wavevectors": 4, "frequency_cm-1": 64, "speed_km_per_s": 5.7, "lifetime_ps": 6.2, "percent_of_heat": 2.6}, {"branch": 2, "at": "q = (0, 1/7, 0)", "equivalent_wavevectors": 2, "frequency_cm-1": 28, "speed_km_per_s": 3.4, "lifetime_ps": 25, "percent_of_heat": 2.5}], "heat_capacity_weighted_anharmonic_linewidth_percent_of_frequency": 7.7, "cubic_forces_at_classical_thermal_displacements_percent_of_harmonic": 15, "four_phonon_percent_of_heat_carrying_phonons_scattering": 15, "tunnelling_percent_of_conductivity": 24}, "ground_state": {"method": "r²SCAN", "program": "our DFT code", "energy_above_hull_meV_per_atom": 0, "magnetic_order_without_4f_moments": "none"}, "notes_on_the_results": {"notes": ["The conductivity would be 15% higher without four-phonon scattering, and unchanged in the relaxation-time approximation.", "Our own correction for the longest sound waves, which phono3py's mesh samples poorly, gives 13% of the conductivity.", "The grains' walls are taken to scatter every phonon. The conductivity in grains includes 0.63 W/(m K) of tunnelling, which was calculated again with the walls' scattering added to the modes' widths. The values by axis within one grain include tunnelling.", "Tunnelling isn't calculated again for the mean values without four-phonon scattering and with one isotope of each element, but is held at 0.63 W/(m K).", "By the fitted force constants, the lowest optical mode at Γ is 110 cm⁻¹, with 83% of its kinetic energy on Sm and 13% on Li; and the lowest mode of the waves that double the cell, at q = (1/2, 0, 0), is 66 cm⁻¹, moving the atoms mostly along c, with 84% of its kinetic energy on Sm and 11% on O. A mode can be low because its atoms are heavy, so these shares needn't show which atom is held most loosely.", "At 300 K its phonons are strongly damped. Heat then also shifts their frequencies, which is left out, and can change the value by a third or more.", "A separate calculation of its harmonic spectrum, by frozen waves, found no imaginary mode at its own wavevectors.", "The remaining notes are on the crystal's structure and ground state.", "Only estimates put some other structures of this formula higher, so one may still be lower. They rest partly on a stored DFT result in VASP's r²SCAN, shifted by a fit to the scale of our DFT code's r²SCAN, and partly on a structure that a learned potential relaxed, and DFT didn't."]}, "run_times": {"this_property": ["Drawing of randomly displaced supercells: 2 s on 4 vCPUs (AMD EPYC).", "Our DFT code, r²SCAN single point, 66 runs: from 7 s (64 atoms, 6 k-points) to 16 s (80 atoms, 9 k-points) on 16 vCPUs (AMD EPYC), summing to 11 min.", "Our DFT code, r²SCAN single point, 24 runs: from 9 s (48 atoms, 4 k-points) to 21 s (64 atoms, 4 k-points) on 4 vCPUs (AMD EPYC), summing to 6.1 min.", "Our DFT code, r²SCAN DFPT permittivity and Born charges with their ground state (16 atoms, 48 k-points, 4×4×4 k-mesh for the field's response in a reduced basis, 128-point k-mesh for the sum of the electric susceptibility): 94 s on 16 vCPUs (AMD EPYC).", "phono3py and FourPhonon, phonon Boltzmann transport with three-phonon scattering and randomly sampled four-phonon processes, after a fit of force constants to given forces (16 atoms, 567 three-phonon q-points): 7.6 min on 16 vCPUs (AMD EPYC).", "Together these used 5.7 vCPU-hours."]}}